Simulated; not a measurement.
{"step": "O–H → H on another O, sought towards the channel's middle, in a cell of charge +1", "site": "one of the stack's own O atoms", "place": "0.4 Å into the amorphous Al₂O₃ from interface 2, amorphous InGaZnO₄ over amorphous Al₂O₃", "stack": "amorphous Al₂O₃ on amorphous InGaZnO₄", "series": ["a proton's hop in amorphous Al₂O₃, towards the channel's middle, in a stack of amorphous Al₂O₃ on amorphous InGaZnO₄, by its depth at interface 2, amorphous InGaZnO₄ over amorphous Al₂O₃"], "model": "The clean cell has 270 atoms and is 11.0 × 11.0 Å in the plane. It repeats 14 Å of amorphous InGaZnO₄ and 11 Å of amorphous Al₂O₃, with no vacuum. The periodic stack has 14 Å of amorphous InGaZnO₄ and 11 Å of amorphous Al₂O₃, with two abrupt interfaces and no hydrogen. Both glasses were melted and quenched together, with walls to keep their cations from mixing, on the learned potential NEP89, and then annealed on the learned potential PET-MAD, while a restraint kept the layers from polarising along the normal. This one was chosen from 8 that r²SCAN relaxed, by their energies, gaps, built-in fields and odd coordinations. r²SCAN aged it by keeping whichever of 630 local disturbances lowered it, and relaxed its atoms and its period at a fixed area. The disorder of so small a cell leaves a built-in field of about 0.4 V/nm in the amorphous InGaZnO₄, in r²SCAN. It is one model of many possible local structures.", "method": "Plane-wave PAW DFT in our DFT code, with waves that fade out about a cutoff of 510 eV and end at 561, the one k-point (¼, ¼, ¼) and 0.01 eV of Gaussian smearing. A model of springs sketched routes for this step, with its possible partners and the sides from which they meet. A learned potential followed those, and proposed 3 routes. The meta-GGA r²SCAN took a single point at each one's top, and relaxed the ends of the lowest 1, with all atoms free in a fixed lattice. It ran a climbing-image nudged elastic band of five inner images on 1 of them. The screened hybrid HSE06 then relaxed that route's ends and band again. The values in the double range-separated hybrid HISS are single points on HSE06's structures. A charge's periodic images are removed by this study's own solution of Komsa and Pasquarello's model for layered dielectrics. A band edge is the bulk's in the same functional, lined up by the potential in its layer. Every functional's start, top and end were solved with a search for lower electronic states. This is one step at one site of one model, and another mechanism can be lower. The energies have no vibrations, tunnelling or temperature.", "known_errors": "Against 10 measured activation energies of H₂'s reaction with dangling bonds and of the H's loss, with zero-point terms, HSE06 was 0.35 eV off on average (16% of their size). That missed our marks, but beat predicting no change between like cases. The others' mean misses were: HISS 0.36 eV (17%), r²SCAN 0.39 eV (18%). At the Si and Ge of a channel, its barriers counted from H₂ in the gas were on average 0.33 eV too low (21%), and its energies to free an H atom 0.48 eV too high (18%). Some of the measured barriers count from H₂ dissolved in the oxide, which could move that first error by 0.1 eV (6%) either way. Those are all in Si, SiGe, SiC or SiO₂, and no other material's, passivant's or step's energy was checked. In 162 cases drawn at random, a wider search from another seed found a top over 0.1 eV lower in r²SCAN for 11, by up to 1.05 eV (65% of its barrier). In 124 cases, VASP's r²SCAN barrier on the same structures differed by 0.01 eV on average (0.9%).", "notes": ["In HSE06 and r²SCAN the start lies under 0.03 eV below the top, and so is hardly a minimum.", "The two paths differ in whether Zn48–O67 changes, so some of the functionals' spread may come from that."], "conventions": "The reaction energy is the end's less the start's. Each is this route's own local minimum, with the reactants or the products side by side, and their lowest form can lie well under it. Atoms keep their numbers in the clean stack, but for added ones and the site's own H, which follow those, and z runs across the layers. Each near atom is given in one periodic image, so a bond may cross the cell's edge. An IAO charge is an atom's charge in our DFT code's intrinsic atomic orbitals. This thin cell's gap is wider than the bulk's, so it can hold a carrier on atoms that it would leave in a thick layer.", "bonds_in_HSE06": {"broken": ["O97–Al187", "O214–H271"], "formed": ["Zn48–O67", "O93–H271", "Al148–O214", "Al187–O249"]}, "barrier_eV": {"HSE06": 0.02, "HISS": 0.04, "r²SCAN": 0.01}, "reverse_barrier_eV": {"HSE06": 0.88, "HISS": 0.95, "r²SCAN": 0.89}, "reaction_energy_eV": {"HSE06": -0.86, "HISS": -0.91, "r²SCAN": -0.88}, "agreement_of_the_functionals": {"spread_of_the_barrier": "0.03 eV, where HSE06's barrier is 0.02 eV", "all_give_the_reaction_energy_one_sign": true}, "paths": {"HSE06": {"distance_along_it_angstrom": [0.0, 0.25, 0.59, 1.01, 1.36, 1.7, 2.05], "uncorrected_energy_eV": [0.0, 0.02, -0.27, -0.6, -0.78, -0.82, -0.84], "lengths_angstrom": {"Zn48–O67": [2.58, 2.57, 2.51, 2.41, 2.31, 2.29, 2.27], "O93–H271": [1.52, 1.31, 1.02, 0.97, 0.97, 0.97, 0.97], "O97–Al187": [1.99, 2.01, 2.03, 2.05, 2.04, 2.2, 2.49], "Al148–O214": [2.69, 2.74, 2.55, 2.19, 1.98, 1.96, 1.96], "Al187–O249": [2.43, 2.39, 2.36, 2.33, 2.33, 2.13, 1.96], "O214–H271": [1.03, 1.14, 1.54, 1.91, 2.2, 2.38, 2.41]}}, "r²SCAN": {"distance_along_it_angstrom": [0.0, 0.2, 0.57, 0.92, 1.33, 1.66, 2.03], "uncorrected_energy_eV": [0.0, 0.01, -0.3, -0.6, -0.81, -0.85, -0.87], "lengths_angstrom": {"O93–H271": [1.52, 1.34, 1.03, 0.98, 0.97, 0.97, 0.97], "O97–Al187": [1.99, 2.0, 2.02, 2.03, 2.05, 2.22, 2.52], "Al148–O214": [2.68, 2.72, 2.52, 2.21, 1.98, 1.96, 1.97], "Al187–O249": [2.44, 2.41, 2.39, 2.37, 2.33, 2.13, 1.95], "O214–H271": [1.05, 1.14, 1.57, 1.9, 2.24, 2.39, 2.43]}}}, "hydrogen's_vibrations_in_r²SCAN": {"moving_atoms_with_all_others_held": ["H271"], "harmonic_modes_per_cm": {"start": [1166, 1372, 2125], "top": [554, 1296, 1544], "end": [757, 920, 3539]}, "note": "The top's unstable mode needs atoms that are held here, so it isn't among these, and the top's zero-point term keeps a mode too many.", "zero_point_energy_to_add_eV": {"barrier": {"H": -0.079, "D": -0.056}, "reverse_barrier": {"H": -0.113, "D": -0.08}, "reaction_energy": {"H": 0.034, "D": 0.024}}}, "rates": {"about": "Estimates as (kT/h) exp(−barrier/kT), with any zero-point term above, and with no entropy or tunnelling. They are for atoms that already lie as at that end, so the supply of a reactant isn't in them. A barrier under 0.15 eV has none, nor has a path with no top between its ends, or an end that is held or that lies over a dip. The isotope ratio is from the harmonic partition functions of the modes above. An error of 0.1 eV is a factor of 18 at 125 °C, and of 6 at 400 °C.", "reverse at 125 °C": {"log10_per_second": {"HSE06": 3.2, "HISS": 2.3, "r²SCAN": 3.1}, "spread_in_decades": 0.9, "rate_over_that_with_D_for_every_moving_H": 2.6}, "reverse at 400 °C": {"log10_per_second": {"HSE06": 7.4, "HISS": 6.9, "r²SCAN": 7.3}, "spread_in_decades": 0.5, "rate_over_that_with_D_for_every_moving_H": 1.7}}, "electrons_in_HSE06": {"gap of amorphous InGaZnO₄, eV": 2.62, "start": {"iao_charges": {"H271": 0.37, "O93": -0.94, "O214": -0.79}}, "top": {"iao_charges": {"H271": 0.36, "O93": -0.9, "O214": -0.82}}, "end": {"iao_charges": {"H271": 0.38, "O93": -0.8, "O214": -0.87}}}, "ends_in_HSE06": {"start": [{"atom": "H271", "bonds_angstrom": {"O214": 1.034}}, {"atom": "O93", "bonds_angstrom": {"Ga9": 1.929, "Zn48": 2.034, "In26": 2.215}, "bond_angles_degrees": [93.8, 111.8, 133.1]}, {"atom": "O214", "bonds_angstrom": {"H271": 1.034, "Al177": 1.805, "In28": 2.18}, "bond_angles_degrees": [101.0, 104.7, 125.2]}], "end": [{"atom": "H271", "bonds_angstrom": {"O93": 0.967}}, {"atom": "O93", "bonds_angstrom": {"H271": 0.967, "Ga9": 2.053, "Zn48": 2.199, "In26": 2.317}, "bond_angles_degrees": [91.7, 99.3, 105.5, 110.1, 119.7, 128.4]}, {"atom": "O214", "bonds_angstrom": {"Al177": 1.784, "Al148": 1.965, "In28": 2.219, "In26": 2.329}, "bond_angles_degrees": [91.0, 95.9, 100.7, 113.5, 114.7, 134.7]}]}, "near_atoms_in_HSE06_angstrom": {"start": {"H271": [0.06, 0.13, -0.1], "O214": [0.52, 0.97, -0.48], "O93": [-0.17, -1.12, 0.75], "In26": [1.91, -0.47, 1.16], "Al177": [-0.07, 0.94, -2.19], "O76": [0.44, 0.95, 2.35], "O194": [-1.77, 0.65, -1.79], "In28": [0.08, 2.55, 0.96], "O222": [0.51, -0.59, -2.76], "Zn48": [-0.8, -0.76, 2.65], "Ga9": [-0.93, -2.74, 0.03], "O69": [2.73, -1.48, -0.54], "Al181": [-2.69, 1.7, -0.69], "O89": [-2.54, -1.9, -0.74], "O114": [-1.71, 2.95, 0.05], "O80": [3.13, 1.16, 0.77], "O97": [0.04, -3.01, -1.67], "Al160": [-2.74, -0.8, -2.17], "Al148": [2.98, 1.98, -0.87], "O94": [1.92, 3.26, -0.03], "O267": [-0.25, 2.55, -2.89], "O128": [-0.2, -3.75, 1.37], "O197": [2.43, 2.23, -2.54], "O67": [-1.31, 0.43, 4.88], "Al187": [-0.62, -4.86, -2.0], "O249": [-2.27, 4.59, -2.87]}, "top, those over 0.1 Å from the start": {"H271": [0.0, 0.0, 0.0]}, "end, those over 0.1 Å from the start": {"H271": [-0.69, -0.47, 0.17], "O214": [1.0, 1.08, -0.57], "O93": [-0.36, -1.16, 0.76], "In26": [1.81, -0.4, 1.03], "Al177": [0.07, 0.92, -2.08], "O194": [-1.61, 0.54, -1.56], "In28": [0.16, 2.54, 0.88], "Zn48": [-0.86, -0.67, 2.85], "Ga9": [-1.0, -2.93, -0.05], "O80": [3.17, 1.18, 0.9], "O97": [0.02, -2.9, -1.67], "Al148": [2.8, 1.83, -0.83], "O94": [2.0, 3.34, 0.01], "Al187": [-0.82, -5.2, -2.11], "O249": [-2.16, 4.55, -2.78]}}, "run_times": ["r²SCAN relaxation in our DFT code (270 atoms): 71 s on 16 vCPUs (AMD EPYC).", "r²SCAN single point with a search for lower states in our DFT code, 4 runs (270 to 271 atoms): 128 to 235 s each on 16 vCPUs (AMD EPYC).", "sketches of the reaction's routes from a model of springs: 3 s on 2 vCPUs (Intel Xeon).", "searches for saddles and their ends with a learned potential, and not DFT (271 atoms): 71 s on one shared H100.", "r²SCAN single point in our DFT code, 3 runs (271 atoms): 38 to 44 s each on 16 vCPUs (AMD EPYC).", "r²SCAN relaxation of a reaction's end in our DFT code, 2 runs (271 atoms): 121 to 132 s each on 16 vCPUs (AMD EPYC).", "r²SCAN elastic band in our DFT code (271 atoms): 646 s on 16 vCPUs (AMD EPYC).", "HSE06 relaxation in our DFT code (270 atoms): 19 s on one H200.", "HSE06 single point with a search for lower states in our DFT code, 3 runs (270 to 271 atoms): 35 to 38 s each on one H200.", "HSE06 relaxation of a reaction's end in our DFT code (271 atoms): 16 s on one H200.", "HSE06 relaxation of a reaction's end in our DFT code (271 atoms): 317 s on 16 vCPUs (AMD EPYC).", "HSE06 elastic band in our DFT code (271 atoms): 84 s on one H200.", "HSE06 single point with a search for lower states in our DFT code (271 atoms): 44 s on one H100.", "HISS single point with a search for lower states in our DFT code, 3 runs (270 to 271 atoms): 56 to 63 s each on one H100.", "HISS single point with a search for lower states in our DFT code (271 atoms): 52 s on one H200.", "r²SCAN displacements of hydrogen in our DFT code, 3 runs (271 atoms): 134 to 186 s each on 16 vCPUs (AMD EPYC)."]}